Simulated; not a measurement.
{"formula": "LiPuO2", "space_group": "P2_1/c", "property": "band gap", "method": {"name": "HSE06, without phonons or spin–orbit coupling", "program": "dft", "known_error": "We have no test on such magnets, and in our tests on four magnetic dioxides of actinides HSE06 missed the measured gap by 0.3 eV on average."}, "notes": ["The least direct gap is taken within one spin.", "Spin–orbit coupling, which is left out, splits a partly filled f shell, and may change this gap markedly.", "Coordinates of k are in the reciprocal axes of the conventional cell.", "The remaining notes are on the crystal's structure and ground state.", "A partly filled 5f shell has several states in r²SCAN, and a calculation can end in one that is up to 0.1 eV per atom above the lowest, with another gap and another ranking of the magnetic orders.", "r²SCAN puts the filled 5f levels of plutonium too high and the empty ones too low, so the real gap may be much wider than r²SCAN's, as it was by 1.5 to 2 eV in our tests of three dioxides.", "r²SCAN can choose the wrong magnetic order, or give one to a crystal that really has none."], "caution": "The crystal's structure or ground state is in some doubt; see the notes after the results.", "structure": {"cell": {"a": 6.497, "b": 6.082, "c": 6.736, "beta": 120.62}, "sites": [["Li", "4e", 0.1833, 0.1675, 0.399], ["Pu", "4e", 0.2766, 0.6377, 0.5418], ["O", "4e", 0.0516, 0.5983, 0.7297], ["O", "4e", 0.4683, 0.1963, 0.1128]], "relaxed_in": "r²SCAN", "starting_structure": "a calculated one from the Alexandria database"}, "values": {"band_gap_eV": 2.24, "gap_type": "between opposite spins", "valence_top_at": "zone-boundary point k = (0, 0, 0.5)", "conduction_bottom_at": "Γ", "least_direct_gap_eV": 2.35, "least_direct_gap_at": "Γ", "band_gap_with_spin_orbit_eV": null}, "ground_state": {"method": "r²SCAN", "program": "dft", "energy_above_hull_meV_per_atom": 39, "band_gap_eV": 0.48, "band_gap_with_spin_orbit_eV": 0.35, "magnetic_order": "ferromagnetic"}, "notes_on_the_results": {"notes": ["The valence top is in the majority spin, and the conduction bottom in the other.", "HSE06 with spin–orbit coupling isn't set up here for magnets. The change that the coupling makes in r²SCAN would leave a gap of 2.11 eV, but what it does to this partly filled shell there needn't hold in HSE06.", "The remaining notes are on the crystal's structure and ground state.", "The ground state's moments on plutonium are the spins alone, without the orbital moments that spin–orbit coupling brings. The real moments on plutonium, and their order, may be quite different, or they may vanish."]}, "run_times": {"this_property": ["HSE06 single point with band energies, 2 runs (16 atoms, 36 k-points, bands at 7 k-points, spin-polarised): 6.6 to 7.2 min each on 16 vCPUs.", "PBEsol+U single point, 2 runs (16 atoms, 20 k-points, spin-polarised): 28 to 63 s each on 4 vCPUs (Intel Xeon).", "PBEsol+U search for the lowest filling of the orbitals (16 atoms, 20 k-points, spin-polarised, light settings): 2.5 min on 4 vCPUs (Intel Xeon).", "Together these used 3.9 vCPU-hours."]}}